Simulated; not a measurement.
{"formula": "PtGeTe", "space_group": "Pca2_1", "property": "refractive index and optical absorption", "method": {"name": "r²SCAN by independent particles, moved to HSE06's gap, without excitons, local fields, phonons or spin–orbit coupling", "program": "dft", "known_error": "In our tests on 54 crystals with direct gaps over 1.2 eV, it missed the refractive index measured below the gap by 3% on average, while Abbe numbers were about a quarter too high, and absorption near the edge was often only half the measured."}, "notes": ["If p, d or f levels of Pt and Te form a band edge, spin–orbit coupling mixes them, which can brighten a weak or forbidden transition, though not one that parity forbids, and can shrink the spread between polarisations.", "The onsets share the error of HSE06's gap. In our tests on nine compounds of Pd, Pt or Ir without moments, none an oxide, fluoride or chloride, HSE06 missed the measured gap by 0.3 eV on average, either way.", "Coordinates of k are in the reciprocal axes of the conventional cell."], "caution": "Some of these results are doubtful; see the notes after them.", "values": {"refractive_index_at_long_wavelengths": 4.9, "electronic_permittivity": 24.0, "refractive_index_at_589_nm": 5.47, "refractive_index_at_589_nm_by_polarisation": {"along a": 5.35, "along b": 5.68, "along c": 5.37}, "birefringence_at_long_wavelengths": 0.113, "birefringence_at_589_nm": 0.326, "abbe_number": null, "onset_of_direct_absorption_at_1_per_μm_eV": 0.9, "onset_above_band_gap_eV": 0.57, "onset_of_direct_absorption_at_10_per_μm_eV": 1.26, "direct_absorption_at_589_nm_per_μm": 52, "efficiency_of_an_ideal_solar_cell_0.5_μm_thick_by_direct_absorption_percent": 4.6}, "structure": {"cell": {"a": 6.292, "b": 6.343, "c": 6.278}, "sites": [["Pt", "4a", 0.0151, 0.2299, 0], ["Ge", "4a", 0.1254, 0.1173, 0.3688], ["Te", "4a", 0.1194, 0.6372, 0.1133]], "relaxed_in": "r²SCAN", "starting_structure": "a calculated one from the Alexandria database"}, "ground_state": {"method": "r²SCAN", "program": "dft", "energy_above_hull_meV_per_atom": 14, "magnetic_order": "none"}, "notes_on_the_results": {"notes": ["Every transition is moved up by 0.17 eV, which makes the least direct gap 0.81 eV, as in HSE06. The band gap in HSE06 is 0.33 eV, and without phonons nothing is absorbed between the two.", "The transition across r²SCAN's least direct gap, at a point near k = (0, 0.22, 0), is weak: its Kane energy 2|p|²/m is 0.23 eV, as a mean over polarisations (0.69 along a, 0.00 along b and 0.00 along c). The first transition at that point whose mean Kane energy is 1 eV or more lies 2.05 eV higher.", "Some polarisation reaches 1 per μm at 0.84 eV, and at 1.02 eV all of them do, a spread of 0.18 eV. By axis, it is first reached at 0.84 eV along a, 0.90 eV along b and 1.02 eV along c.", "Up to 8 eV, the mean ε₂, smoothed by 0.1 eV, has a peak of 30 at 2.5 eV.", "Light of 589 nm lies above the direct gap, so the index there is the real part of a complex one, which we haven't tested and which can change fast with the wavelength. The mean index doesn't rise from 656 nm to 486, where it is 5.69 and 4.63, so it has no Abbe number.", "Sunlight (AM1.5G) offers 68.3 mA/cm² above the band gap of 0.33 eV, of which a film 500 nm thick on a mirror, with no reflection at its front, absorbs 51.6 by direct transitions. With only the radiative loss of a perfect absorber with that gap, a film's efficiency would be 4.6%.", "Spin–orbit coupling, which is left out, narrows the least direct gap by 0.10 eV, and may move the onsets by as much. A solar cell's efficiency could be far from this one.", "The remaining notes are on the crystal's structure and ground state.", "The crystal lies 14 meV per atom above another structure of this formula, one built by analogy with a form of PtSiTe, in space group Pbca.", "Without spin–orbit coupling, a narrow gap in r²SCAN of a compound of Sb, Te, Hg or Tl can be too wide as well as too narrow."]}, "run_times": {"this_property": ["HSE06 single point with band energies, 3 runs (12 atoms, 54 k-points): from 39 s (bands at 7 k-points) to 43 s (bands at 6 k-points) on 16 vCPUs (AMD EPYC), summing to 2.1 min.", "HSE06 single point (12 atoms, 54 k-points): 21 s on 16 vCPUs (AMD EPYC).", "r²SCAN single point with independent-particle optics (12 atoms, 128 k-points, 164 bands, k·p interpolation between the k-points): 1.8 min on 4 vCPUs (AMD EPYC).", "r²SCAN single point with independent-particle optics (12 atoms, 128 k-points, 1 k-point for the optics, 38 empty bands): 41 s on 4 vCPUs (AMD EPYC).", "Together these used 49 vCPU-minutes."]}}